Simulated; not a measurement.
{"formula": "Ca2Zn3Ge", "space_group": "Fmmm", "property": "relaxed structure and formation energy", "method": {"name": "r²SCAN", "program": "dft", "known_error": "On alloys and other crystals with few anions or none in our tests, it missed measured formation enthalpies by 0.05 eV per atom and volumes by 1.5% on average. Its competing phases and elements may have used any of our builds. Put on one zero, their energies agreed within 0.13 meV per atom in nine of ten, but about one magnetic run in fifty ended in another state."}, "notes": ["A learned potential took the relaxation's first steps, and DFT finished it. No distortion of lower symmetry was looked for, except any that an order of spins or orbitals brings, so the crystal may be unstable against one.", "The hull is built from a list of measured and predicted phases of these elements, in the same method. Most of those were relaxed by a learned potential and then loosely by DFT, which in a few left the potential's cell as it was.", "The states at the Fermi level are averaged over about 0.1 eV.", "A label such as Ca1 counts that element's sites, in the structure's order.", "The formation energy is relative to fcc Ca, hcp Zn and diamond Ge."], "values": {"formation_energy_eV_per_atom": -0.439, "energy_above_hull_meV_per_atom": 32, "cohesive_energy_eV_per_atom": 2.52, "band_gap_eV": 0.0, "states_at_fermi_level_per_eV_per_atom": 0.44, "unenhanced_sommerfeld_coefficient_mJ_per_K2_per_mol_of_atoms": 1.03, "density_g_per_cm3": 4.61, "volume_Å3_per_atom": 20.93, "magnetic_order": "none", "dimensions_of_bonding": 3, "is_polar": false, "nearest_neighbours_Å": {"Zn–Ge": 2.54, "Zn–Zn": 2.54, "Ca–Zn": 3.13}, "neighbours": {"Ca1": "8 Zn at 3.16 Å, 4 Ge at 3.17 Å and 2 Ca at 3.69 Å", "Ca2": "10 Zn (2 at 3.13, 4 at 3.14 and 4 at 3.17 Å), 2 Ge at 3.15 Å and 2 Ca at 3.63 and 3.76 Å", "Zn1": "2 Zn at 2.58 Å, 1 Ge at 2.58 Å and 6 Ca (2 at 3.13 and 4 at 3.16 Å)", "Zn2": "2 Zn at 2.54 and 2.58 Å, 1 Ge at 2.54 Å and 6 Ca (2 at 3.14, 2 at 3.16 and 2 at 3.17 Å)", "Ge": "3 Zn (2 at 2.54 and 1 at 2.58 Å) and 6 Ca (2 at 3.15 and 4 at 3.17 Å)"}, "lowest_mixture_of_other_formulas": [{"formula": "CaZn2", "space_group": "Imma", "share_of_atoms": 0.5, "formation_energy_eV_per_atom": -0.318, "structure_is_from": "the Materials Project"}, {"formula": "CaZnGe", "space_group": "P6_3/mmc", "share_of_atoms": 0.5, "formation_energy_eV_per_atom": -0.624, "structure_is_from": "the Materials Project"}], "energy_above_that_mixture_meV_per_atom": 32}, "structure": {"cell": {"a": 7.388, "b": 8.883, "c": 15.312}, "sites": [["Ca", "8f", 0.25, 0.25, 0.25], ["Ca", "8g", 0.2454, 0, 0], ["Zn", "8i", 0, 0, 0.1669], ["Zn", "16m", 0, 0.2487, 0.4172], ["Ge", "8i", 0, 0, 0.3353]], "relaxed_in": "r²SCAN", "before_relaxation": {"source": "a calculated one from the Alexandria database", "space_group": "Fmmm", "cell": {"a": 7.411, "b": 8.979, "c": 15.483}, "sites": [["Ca", "8f", 0.25, 0.25, 0.25], ["Ca", "8g", 0.2461, 0, 0], ["Zn", "8i", 0, 0, 0.1668], ["Zn", "16m", 0, 0.2486, 0.4173], ["Ge", "8i", 0, 0, 0.335]]}}, "notes_on_the_results": {"notes": ["Another structure of this formula, one from OQMD in space group Pmc2_1, lies 17 meV per atom below the crystal. That structure has a formation energy of −0.456 eV per atom and 20.5 Å³ per atom, and is listed with 12 atoms in its primitive cell. On its own mesh of k-points, that structure's gap is zero in r²SCAN.", "No lower state came from starting with parallel or opposed spins."]}, "run_times": {"relaxation_and_ground_state": ["The learned potential PET-MAD, first guess at the structure, which DFT may not use (12 atoms): 18 s on 4 vCPUs (AMD EPYC).", "r²SCAN single point, 7 runs (12 atoms): from 14 s (128 k-points, light settings) to 31 s (128 k-points, spin-polarised, light settings) on 4 vCPUs (Intel Xeon), summing to 2.8 min.", "r²SCAN single point, 5 runs: from 7 s (12 atoms, 384 k-points) to 16 s (24 atoms, 72 k-points, spin-polarised, light settings) on 16 vCPUs (AMD EPYC), summing to 53 s.", "r²SCAN relaxation (12 atoms, 189 k-points, 7 steps): 10 s on 16 vCPUs (AMD EPYC).", "r²SCAN single point with band energies (12 atoms, 189 k-points, bands at 193 k-points): 19 s on 16 vCPUs (AMD EPYC).", "Together these used 34 vCPU-minutes."]}}